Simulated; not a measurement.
{"material": "amorphous Si₀.₇Zr₀.₃O₂ on monolayer WS₂", "family": "amorphous insulators on monolayer channels", "design": {"channel": "WS2", "host": "Si", "guest": "Zr", "share": 0.3, "nitrogen": 0}, "what": "one cell of amorphous Si₀.₇Zr₀.₃O₂", "formula": "Zr11O74Si26", "method": "Quenched from the melt with the learned potential PET-MAD, which also gave the vibrations, and relaxed with its cell in r²SCAN (our DFT code). The gap with vibrations is from one snapshot, so its difference from the gap at rest is noisy. A gap is at Γ. It passes over one filled level for every 20 anions, and up to as many empty ones that are spread over fewer than ten atoms. The optical permittivity is from r²SCAN in VASP.", "check_against_measurements": {"summary": "This method failed its check, against 20 barriers for holes by photoemission on MoS₂ and WS₂ of one or more layers. A change of insulator was 1.31 eV off (root mean square), where 0.5 was allowed and predicting no change gives 1.28. The values were 1.0 eV off, and the worst, one each of TiO₂ and ZnO, 2.5 eV. Three changes of channel on silica were 0.95 eV off, against 0.57. Six conduction edges by internal photoemission were from 0.4 eV too low to 1.4 eV too high. These figures are from before hydrogen was tethered to the anions in the melt. The channel's gap, which the barrier for electrons subtracts, is unchecked, as are the density, the permittivity and the bonds.", "properties": {}}, "caveats": ["By our own rule, a cell is partly crystallised if its cations' strongest Bragg peak is over half a perfect crystal's. Glassy ones have 0.15 to 0.4 of it, and some lie between.", "The hybrid's gaps of these glasses can miss those of real films by about 2 eV either way. Silica's is 9.9 eV against a measured 8.9 (Afanas'ev and Stesmans, 2000)."], "quench_ps": 13.8, "partly_crystallised": false, "density_g_cm3": 2.849, "optical_permittivity_zz": 2.557, "gap_ev": {"r2scan": 4.994, "hse06": 6.134, "dielectric_dependent_pbe0": 8.334, "dielectric_dependent_pbe0_with_vibrations": 8.364}, "cations": {"Si": {"anions_around": 4.0, "median_bond_angstrom": 1.618}, "Zr": {"anions_around": 5.545, "median_bond_angstrom": 2.055}}, "largest_force_left_ev_angstrom": 0.017, "structure_from_learned_potential": {"lattice_angstrom": [[11.895, 0.0, 0.0], [0.0, 11.895, 0.0], [0.0, 0.0, 11.895]], "sites_fractional": [["Si", 0.8875, 0.6906, 0.8462], ["O", 0.9285, 0.5653, 0.3465], ["O", 0.8289, 0.2595, 0.562], ["Zr", 0.3909, 0.5565, 0.8036], ["Zr", 0.2543, 0.5598, 0.0951], ["Zr", 0.0437, 0.7323, 0.5543], ["Zr", 0.4885, 0.4915, 0.3792], ["O", 0.5852, 0.8445, 0.9506], ["O", 0.7359, 0.4763, 0.2721], ["O", 0.0124, 0.2631, 0.06], ["O", 0.242, 0.8063, 0.2762], ["O", 0.1691, 0.7053, 0.0471], ["Si", 0.8014, 0.7549, 0.6161], ["O", 0.5525, 0.9638, 0.7017], ["Si", 0.1993, 0.9387, 0.704], ["O", 0.9206, 0.3612, 0.3235], ["O", 0.9682, 0.7181, 0.148], ["O", 0.8618, 0.0842, 0.0562], ["O", 0.7296, 0.9702, 0.8431], ["O", 0.6764, 0.4722, 0.8773], ["Zr", 0.2256, 0.5308, 0.541], ["O", 0.129, 0.3966, 0.4482], ["O", 0.4996, 0.3276, 0.4546], ["O", 0.0805, 0.2538, 0.6149], ["O", 0.1777, 0.9153, 0.8341], ["O", 0.5274, 0.335, 0.2507], ["Si", 0.0447, 0.7632, 0.0456], ["O", 0.0823, 0.8942, 0.0498], ["Si", 0.4431, 0.0069, 0.6306], ["O", 0.6306, 0.3339, 0.6282], ["Zr", 0.8947, 0.7631, 0.2895], ["O", 0.6362, 0.9247, 0.386], ["O", 0.7276, 0.0909, 0.656], ["O", 0.9918, 0.1545, 0.801], ["Si", 0.6868, 0.9749, 0.7129], ["Si", 0.366, 0.7957, 0.2231], ["O", 0.68, 0.5713, 0.0804], ["Si", 0.8032, 0.4459, 0.8353], ["Si", 0.8362, 0.4613, 0.3622], ["O", 0.358, 0.4292, 0.154], ["O", 0.5023, 0.6551, 0.7149], ["O", 0.2124, 0.6951, 0.4737], ["O", 0.3331, 0.9458, 0.6795], ["Si", 0.2342, 0.1914, 0.3041], ["O", 0.7786, 0.0832, 0.4367], ["O", 0.7723, 0.7542, 0.8808], ["Si", 0.1702, 0.7161, 0.3459], ["Si", 0.7562, 0.3698, 0.5941], ["O", 0.0488, 0.7717, 0.3766], ["O", 0.5536, 0.5915, 0.263], ["O", 0.9877, 0.7365, 0.9229], ["Si", 0.0387, 0.1367, 0.674], ["Si", 0.68, 0.5882, 0.2165], ["O", 0.3817, 0.8732, 0.1123], ["Si", 0.6796, 0.0486, 0.3496], ["O", 0.2467, 0.105, 0.1991], ["O", 0.812, 0.4314, 0.7013], ["Si", 0.1267, 0.3115, 0.1071], ["O", 0.3635, 0.2175, 0.3319], ["O", 0.2778, 0.5738, 0.6866], ["O", 0.509, 0.5914, 0.949], ["O", 0.1138, 0.447, 0.1245], ["Zr", 0.2382, 0.8919, 0.983], ["Si", 0.569, 0.6588, 0.5991], ["O", 0.8844, 0.9203, 0.2352], ["O", 0.8739, 0.7618, 0.5008], ["O", 0.3488, 0.7731, 0.9073], ["O", 0.4242, 0.214, 0.0993], ["O", 0.1801, 0.1799, 0.4287], ["Si", 0.4942, 0.243, 0.3487], ["Si", 0.6061, 0.5036, 0.9875], ["O", 0.1308, 0.846, 0.6332], ["O", 0.2914, 0.5312, 0.9433], ["O", 0.9038, 0.723, 0.7091], ["O", 0.8789, 0.5564, 0.8634], ["O", 0.2867, 0.3389, 0.5727], ["Si", 0.8188, 0.1255, 0.56], ["O", 0.3356, 0.5192, 0.407], ["Si", 0.7159, 0.8669, 0.9335], ["Si", 0.1721, 0.2846, 0.5202], ["O", 0.7755, 0.4497, 0.4835], ["Si", 0.3039, 0.1503, 0.078], ["O", 0.7458, 0.6995, 0.2533], ["Si", 0.813, 0.99, 0.1416], ["O", 0.4542, 0.8223, 0.3219], ["O", 0.1502, 0.2874, 0.245], ["O", 0.4352, 0.4036, 0.7593], ["O", 0.5493, 0.3905, 0.0385], ["Zr", 0.4644, 0.3073, 0.6296], ["O", 0.2263, 0.2568, 0.0359], ["O", 0.7484, 0.8753, 0.645], ["Zr", 0.9188, 0.1948, 0.9454], ["O", 0.7051, 0.6613, 0.6212], ["O", 0.9419, 0.0782, 0.5951], ["O", 0.3003, 0.0499, 0.9921], ["O", 0.5752, 0.1376, 0.3589], ["O", 0.1499, 0.0611, 0.671], ["O", 0.7169, 0.0514, 0.2193], ["O", 0.1573, 0.5982, 0.2781], ["Si", 0.4587, 0.3442, 0.1279], ["O", 0.5422, 0.5479, 0.5243], ["O", 0.3791, 0.6735, 0.1576], ["Si", 0.5203, 0.8682, 0.4322], ["O", 0.7666, 0.8942, 0.0554], ["O", 0.4402, 0.1431, 0.6385], ["O", 0.4537, 0.9668, 0.4991], ["Zr", 0.4667, 0.7494, 0.0078], ["O", 0.0658, 0.5753, 0.5788], ["O", 0.8408, 0.332, 0.8996], ["Zr", 0.0607, 0.4526, 0.3024], ["O", 0.5434, 0.7666, 0.5176]]}, "structure_after_r2scan": {"lattice_angstrom": [[12.183, -0.1, 0.133], [-0.1, 12.051, 0.095], [0.133, 0.095, 11.586]], "sites_fractional": [["Si", 0.8832, 0.6952, 0.8531], ["O", 0.9324, 0.56, 0.352], ["O", 0.8201, 0.2547, 0.579], ["Zr", 0.4058, 0.5425, 0.7993], ["Zr", 0.2528, 0.5615, 0.1081], ["Zr", 0.038, 0.7239, 0.5641], ["Zr", 0.4816, 0.4921, 0.3684], ["O", 0.58, 0.8178, 0.988], ["O", 0.7442, 0.4803, 0.2632], ["O", 0.0267, 0.2531, 0.0589], ["O", 0.2422, 0.807, 0.2891], ["O", 0.1478, 0.6645, 0.0422], ["Si", 0.7966, 0.7572, 0.6162], ["O", 0.5396, 0.9514, 0.6989], ["Si", 0.1881, 0.9392, 0.6993], ["O", 0.9218, 0.3614, 0.3167], ["O", 0.968, 0.7253, 0.1514], ["O", 0.869, 0.0803, 0.0537], ["O", 0.6995, 0.9519, 0.8514], ["O", 0.689, 0.4636, 0.8803], ["Zr", 0.2204, 0.5253, 0.555], ["O", 0.1335, 0.3939, 0.4523], ["O", 0.4919, 0.3305, 0.4546], ["O", 0.0751, 0.2467, 0.6109], ["O", 0.1661, 0.9411, 0.8351], ["O", 0.5325, 0.3394, 0.2472], ["Si", 0.0508, 0.7543, 0.0436], ["O", 0.113, 0.873, 0.0568], ["Si", 0.4354, 0.9997, 0.628], ["O", 0.6252, 0.3332, 0.6296], ["Zr", 0.8941, 0.7667, 0.2957], ["O", 0.632, 0.9331, 0.3816], ["O", 0.7157, 0.0818, 0.6654], ["O", 0.9936, 0.1444, 0.8005], ["Si", 0.6706, 0.9636, 0.7165], ["Si", 0.3603, 0.8028, 0.2246], ["O", 0.6923, 0.5818, 0.0725], ["Si", 0.8135, 0.4482, 0.8352], ["Si", 0.8376, 0.4591, 0.357], ["O", 0.3607, 0.4344, 0.1714], ["O", 0.4949, 0.6379, 0.6895], ["O", 0.2042, 0.688, 0.4852], ["O", 0.32, 0.9476, 0.6737], ["Si", 0.2423, 0.1935, 0.3003], ["O", 0.7692, 0.0897, 0.441], ["O", 0.7687, 0.7499, 0.8933], ["Si", 0.1687, 0.7124, 0.3536], ["Si", 0.751, 0.3666, 0.5973], ["O", 0.0481, 0.7628, 0.381], ["O", 0.5579, 0.5883, 0.2491], ["O", 0.9841, 0.747, 0.9219], ["Si", 0.0308, 0.1284, 0.6662], ["Si", 0.6862, 0.5916, 0.2125], ["O", 0.3705, 0.8754, 0.1077], ["Si", 0.6768, 0.0568, 0.3494], ["O", 0.2551, 0.1158, 0.1867], ["O", 0.8106, 0.4352, 0.6976], ["Si", 0.1327, 0.3117, 0.1068], ["O", 0.3697, 0.2167, 0.3256], ["O", 0.2741, 0.5504, 0.7063], ["O", 0.5359, 0.6067, 0.9195], ["O", 0.1154, 0.444, 0.126], ["Zr", 0.2519, 0.9194, 0.9734], ["Si", 0.5754, 0.6542, 0.5798], ["O", 0.8806, 0.9236, 0.2416], ["O", 0.8733, 0.763, 0.5], ["O", 0.3459, 0.8045, 0.8957], ["O", 0.4297, 0.234, 0.0871], ["O", 0.1891, 0.1784, 0.4288], ["Si", 0.4959, 0.2466, 0.3472], ["Si", 0.617, 0.5199, 0.9792], ["O", 0.1261, 0.8333, 0.6454], ["O", 0.3371, 0.5748, 0.9621], ["O", 0.8951, 0.7281, 0.7112], ["O", 0.8822, 0.5613, 0.8642], ["O", 0.2843, 0.3293, 0.5807], ["Si", 0.8072, 0.1234, 0.5689], ["O", 0.3399, 0.5272, 0.427], ["Si", 0.7022, 0.8532, 0.9498], ["Si", 0.1746, 0.2797, 0.5222], ["O", 0.7738, 0.4376, 0.4783], ["Si", 0.3134, 0.1703, 0.0653], ["O", 0.7498, 0.6983, 0.2611], ["Si", 0.8125, 0.9909, 0.1442], ["O", 0.4551, 0.8272, 0.3145], ["O", 0.1572, 0.2868, 0.2462], ["O", 0.4361, 0.3877, 0.7679], ["O", 0.5428, 0.4188, 0.036], ["Zr", 0.4626, 0.2969, 0.6317], ["O", 0.2359, 0.2757, 0.0288], ["O", 0.7393, 0.8725, 0.6447], ["Zr", 0.9258, 0.1962, 0.9451], ["O", 0.7036, 0.6617, 0.6187], ["O", 0.9277, 0.0757, 0.5964], ["O", 0.3159, 0.0756, 0.9737], ["O", 0.576, 0.145, 0.3586], ["O", 0.1342, 0.0499, 0.6452], ["O", 0.721, 0.0608, 0.2177], ["O", 0.1621, 0.5962, 0.2825], ["Si", 0.4611, 0.3593, 0.1275], ["O", 0.5644, 0.5493, 0.4964], ["O", 0.369, 0.6786, 0.1659], ["Si", 0.5201, 0.8699, 0.4257], ["O", 0.7618, 0.8963, 0.0627], ["O", 0.4409, 0.1344, 0.6354], ["O", 0.4482, 0.9603, 0.4945], ["Zr", 0.442, 0.7331, 0.9987], ["O", 0.0629, 0.5698, 0.5951], ["O", 0.8602, 0.3377, 0.8976], ["Zr", 0.0598, 0.4502, 0.3069], ["O", 0.549, 0.7666, 0.5071]]}, "run_times": ["r²SCAN and HSE06 on the channel in our DFT code, 2 runs (3 to 12 atoms): 22 to 28 s each on 16 vCPUs (AMD EPYC, Intel Xeon).", "melt, quench and vibrations of the glass with PET-MAD, 6 runs (111 atoms): 1,100 to 2,789 s each on 4 vCPUs (AMD EPYC, Intel Xeon).", "r²SCAN relaxation of the glass in our DFT code, 6 runs (111 atoms): 137 to 367 s each on 16 vCPUs (AMD EPYC, Intel Xeon).", "levels of the glass in our DFT code, once with HSE06 and twice with dielectric-dependent PBE0, 6 runs (111 atoms): 236 to 490 s each on 16 vCPUs (AMD EPYC, Intel Xeon).", "melt and quench of the film with PET-MAD, 16 runs (132 atoms): 725 to 1,643 s each on 4 vCPUs (AMD EPYC, Intel Xeon).", "relaxation of the sheet on the film with PET-MAD and D3, 16 runs (168 atoms): 282 to 902 s each on 4 vCPUs (AMD EPYC, Intel Xeon).", "r²SCAN+rVV10 relaxation of the stack in our DFT code, 16 runs (168 atoms): 51 to 141 s each on 16 vCPUs (AMD EPYC, Intel Xeon)."]}